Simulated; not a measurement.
{"formula": "AgMgVO4", "space_group": "Pnma", "property": "phonon spectrum", "method": {"name": "harmonic phonons by finite displacements in r²SCAN", "program": "Our DFT code for the forces and phonopy 4.13 for the interpolation, with our own scripts for the force constants and sums", "known_error": "In our tests of r²SCAN, 11 of 136 crystals with a measured structure had an imaginary mode, and in 7 crystals whose lowest mode was at 20i to 73i cm⁻¹, VASP's lay within 9 cm⁻¹ of it."}, "notes": ["The force constants are from frozen waves at 8 distinct wavevectors, on a superlattice that is at least 10 Å across.", "The LO–TO splitting is from Born charges and ε∞ found by perturbation theory in our DFT code with r²SCAN.", "The optical frequencies at Γ are without the shift of the longitudinal modes.", "The zone's boundary is listed only where a wave doubles the cell.", "The dispersion's lines are in the reciprocal axes of the conventional cell, and run from Γ up to the wave that doubles the primitive cell. A point with * is interpolated, which is least sure for the lowest branches, and can make a real mode imaginary. At ζ = 0 the longitudinal modes have their shift for that direction.", "A negative frequency is an imaginary one.", "Wavevectors q are in the reciprocal axes of the conventional cell.", "The remaining notes are on the crystal's structure and ground state.", "r²SCAN puts Cu's and Ag's filled d levels too high, so such a compound's gap is typically 0.8 to 1.5 eV too narrow, and can close."], "caution": "Some of these results are doubtful; see the notes after them.", "structure": {"cell": {"a": 9.408, "b": 6.705, "c": 5.315}, "sites": [["Ag", "4c", 0.1507, 0.25, 0.4973], ["Mg", "4a", 0, 0, 0], ["V", "4c", 0.3218, 0.25, 0.023], ["O", "4c", 0.1348, 0.25, 0.0584], ["O", "4c", 0.3841, 0.25, 0.7141], ["O", "8d", 0.1144, 0.5516, 0.6833]], "relaxed_in": "r²SCAN", "starting_structure": "a calculated one from the Materials Project"}, "values": {"has_imaginary_modes": true, "most_imaginary_frequency_cm-1": -17, "most_imaginary_at": "q = (0, 0, 1/2)", "highest_frequency_cm-1": 925, "optical_frequencies_at_gamma_cm-1": [47, 54, 60, 62, 64, 64, 65, 75, 86, 91, 93, 98, 99, 102, 124, 138, 144, 153, 153, 158, 166, 168, 176, 190, 200, 211, 211, 215, 226, 234, 234, 243, 251, 256, 266, 270, 271, 276, 283, 289, 309, 311, 315, 323, 331, 342, 356, 356, 362, 369, 373, 375, 379, 379, 387, 403, 403, 406, 412, 431, 438, 444, 448, 461, 488, 696, 715, 718, 729, 737, 759, 770, 797, 824, 845, 849, 867, 871, 883, 900, 909], "highest_longitudinal_frequency_at_gamma_cm-1": 925, "frequencies_at_zone_boundary_cm-1": {"q = (0, 0, 1/2)": [-17, -17, 59, 59, 65, 65, 65, 65, 73, 73, 96, 96, 100, 100, 124, 124, 143, 143, 154, 154, 163, 163, 170, 170, 184, 184, 188, 188, 199, 199, 210, 210, 239, 239, 242, 242, 248, 248, 264, 264, 275, 275, 312, 312, 314, 314, 322, 322, 332, 332, 344, 344, 362, 362, 378, 378, 383, 383, 392, 392, 423, 423, 445, 445, 447, 447, 476, 476, 715, 715, 736, 736, 783, 783, 801, 801, 842, 842, 850, 850, 883, 883, 917, 917], "q = (1/2, 0, 1/2)": [-15, -15, 61, 61, 65, 65, 65, 65, 73, 73, 94, 94, 98, 98, 131, 131, 141, 141, 148, 148, 149, 149, 175, 175, 176, 176, 192, 192, 196, 196, 209, 209, 242, 242, 254, 254, 258, 258, 266, 266, 275, 275, 310, 310, 315, 315, 318, 318, 326, 326, 334, 334, 360, 360, 379, 379, 387, 387, 404, 404, 422, 422, 447, 447, 448, 448, 483, 483, 710, 710, 720, 720, 796, 796, 800, 800, 842, 842, 850, 850, 885, 885, 915, 915], "q = (1/2, 0, 0)": [41, 41, 52, 52, 58, 58, 64, 64, 64, 64, 69, 69, 97, 97, 113, 113, 122, 122, 139, 139, 155, 155, 155, 155, 181, 181, 190, 190, 200, 200, 217, 217, 229, 229, 252, 252, 257, 257, 271, 271, 282, 282, 315, 315, 315, 315, 339, 339, 345, 345, 368, 368, 373, 373, 375, 375, 393, 393, 399, 399, 404, 404, 439, 439, 442, 442, 483, 483, 711, 711, 731, 731, 764, 764, 799, 799, 831, 831, 862, 862, 877, 877, 915, 915], "q = (0, 1/2, 0)": [52, 52, 57, 57, 67, 67, 82, 82, 93, 93, 99, 99, 108, 108, 111, 111, 131, 131, 140, 140, 143, 143, 150, 150, 172, 172, 186, 186, 201, 201, 213, 213, 219, 219, 259, 259, 274, 274, 280, 280, 284, 284, 289, 289, 311, 311, 317, 317, 349, 349, 355, 355, 364, 364, 370, 370, 398, 398, 405, 405, 411, 411, 432, 432, 455, 455, 463, 463, 705, 705, 722, 722, 745, 745, 773, 773, 861, 861, 873, 873, 899, 899, 913, 913], "q = (0, 1/2, 1/2)": [55, 55, 64, 64, 80, 80, 87, 87, 93, 93, 95, 95, 116, 116, 123, 123, 144, 144, 148, 148, 160, 160, 160, 160, 176, 176, 177, 177, 190, 190, 220, 220, 229, 229, 239, 239, 249, 249, 253, 253, 288, 288, 289, 289, 321, 321, 334, 334, 336, 336, 348, 348, 369, 369, 381, 381, 383, 383, 394, 394, 415, 415, 430, 430, 458, 458, 460, 460, 711, 711, 723, 723, 780, 780, 798, 798, 859, 859, 863, 863, 887, 887, 910, 910], "q = (1/2, 1/2, 1/2)": [61, 61, 61, 61, 83, 83, 83, 83, 94, 94, 94, 94, 115, 115, 115, 115, 137, 137, 137, 137, 161, 161, 161, 161, 177, 177, 177, 177, 208, 208, 208, 208, 252, 252, 252, 252, 256, 256, 256, 256, 277, 277, 277, 277, 314, 314, 314, 314, 344, 344, 344, 344, 370, 370, 370, 370, 395, 395, 395, 395, 428, 428, 428, 428, 459, 459, 459, 459, 713, 713, 713, 713, 790, 790, 790, 790, 859, 859, 859, 859, 901, 901, 901, 901], "q = (1/2, 1/2, 0)": [61, 61, 61, 61, 72, 72, 72, 72, 97, 97, 97, 97, 107, 107, 107, 107, 133, 133, 133, 133, 144, 144, 144, 144, 188, 188, 188, 188, 212, 212, 212, 212, 233, 233, 233, 233, 271, 271, 271, 271, 284, 284, 284, 284, 322, 322, 322, 322, 350, 350, 350, 350, 378, 378, 378, 378, 385, 385, 385, 385, 426, 426, 426, 426, 459, 459, 459, 459, 719, 719, 719, 719, 757, 757, 757, 757, 869, 869, 869, 869, 904, 904, 904, 904]}, "dispersion_cm-1": {"(ζ, 0, 0)": {"ζ = 0": [0, 0, 0, 47, 54, 60, 62, 64, 64, 65, 75, 89, 91, 97, 98, 99, 103, 124, 138, 144, 153, 153, 158, 166, 168, 190, 200, 205, 211, 211, 215, 226, 234, 234, 243, 251, 256, 267, 270, 271, 276, 283, 289, 309, 315, 318, 323, 342, 356, 356, 362, 369, 373, 375, 379, 379, 382, 387, 403, 403, 410, 412, 431, 438, 444, 448, 479, 488, 696, 718, 729, 737, 757, 770, 797, 801, 824, 845, 849, 867, 871, 883, 909, 920], "ζ = 1/4*": [24, 27, 47, 48, 55, 60, 63, 64, 64, 65, 74, 74, 95, 98, 101, 103, 116, 124, 134, 145, 148, 159, 164, 165, 166, 189, 197, 202, 204, 204, 215, 220, 224, 240, 246, 249, 258, 263, 268, 272, 279, 286, 298, 312, 315, 319, 326, 342, 356, 358, 360, 365, 369, 371, 377, 384, 384, 392, 400, 401, 405, 410, 434, 439, 443, 446, 480, 486, 701, 717, 729, 735, 759, 768, 797, 801, 826, 838, 855, 866, 873, 881, 911, 919], "ζ = 1/2": [41, 41, 52, 52, 58, 58, 64, 64, 64, 64, 69, 69, 97, 97, 113, 113, 122, 122, 139, 139, 155, 155, 155, 155, 181, 181, 190, 190, 200, 200, 217, 217, 229, 229, 252, 252, 257, 257, 271, 271, 282, 282, 315, 315, 315, 315, 339, 339, 345, 345, 368, 368, 373, 373, 375, 375, 393, 393, 399, 399, 404, 404, 439, 439, 442, 442, 483, 483, 711, 711, 731, 731, 764, 764, 799, 799, 831, 831, 862, 862, 877, 877, 915, 915]}, "(0, ζ, 0)": {"ζ = 0": [0, 0, 0, 47, 60, 62, 64, 64, 65, 75, 86, 91, 93, 97, 98, 102, 105, 124, 138, 144, 153, 153, 158, 166, 168, 176, 190, 200, 211, 211, 215, 226, 234, 234, 243, 256, 257, 266, 271, 276, 283, 283, 289, 309, 311, 321, 323, 331, 342, 356, 356, 362, 369, 373, 375, 379, 387, 402, 403, 403, 406, 412, 431, 441, 444, 448, 461, 488, 696, 715, 718, 729, 737, 759, 770, 797, 845, 849, 867, 871, 883, 900, 909, 925], "ζ = 1/4*": [30, 33, 56, 59, 65, 69, 72, 74, 80, 83, 88, 91, 94, 99, 107, 112, 115, 128, 131, 139, 143, 149, 156, 164, 170, 182, 187, 192, 206, 210, 213, 220, 223, 227, 254, 256, 263, 271, 274, 279, 281, 283, 287, 304, 306, 316, 330, 330, 332, 351, 358, 359, 366, 367, 377, 380, 392, 395, 401, 404, 407, 422, 423, 439, 448, 454, 460, 478, 699, 712, 719, 726, 739, 754, 768, 787, 852, 859, 870, 872, 886, 904, 908, 922], "ζ = 1/2": [52, 52, 57, 57, 67, 67, 82, 82, 93, 93, 99, 99, 108, 108, 111, 111, 131, 131, 140, 140, 143, 143, 150, 150, 172, 172, 186, 186, 201, 201, 213, 213, 219, 219, 259, 259, 274, 274, 280, 280, 284, 284, 289, 289, 311, 311, 317, 317, 349, 349, 355, 355, 364, 364, 370, 370, 398, 398, 405, 405, 411, 411, 432, 432, 455, 455, 463, 463, 705, 705, 722, 722, 745, 745, 773, 773, 861, 861, 873, 873, 899, 899, 913, 913]}, "(0, 0, ζ)": {"ζ = 0": [0, 0, 0, 47, 54, 60, 62, 64, 64, 66, 75, 86, 91, 93, 98, 99, 102, 124, 139, 144, 153, 153, 159, 166, 168, 176, 200, 211, 211, 215, 226, 233, 234, 242, 243, 251, 256, 266, 270, 271, 276, 285, 289, 309, 311, 315, 323, 331, 342, 356, 362, 362, 369, 373, 375, 379, 379, 394, 403, 406, 412, 429, 431, 438, 444, 448, 461, 510, 696, 715, 729, 730, 737, 759, 797, 818, 824, 845, 849, 867, 871, 900, 909, 925], "ζ = 1/4*": [17, 24, 44, 53, 61, 62, 66, 66, 74, 78, 84, 88, 92, 94, 102, 107, 132, 137, 139, 153, 155, 157, 159, 167, 171, 188, 193, 201, 205, 214, 221, 222, 227, 237, 238, 246, 256, 263, 264, 266, 284, 289, 296, 302, 307, 315, 323, 336, 344, 345, 348, 355, 361, 374, 375, 378, 381, 393, 398, 403, 405, 421, 442, 442, 444, 449, 462, 497, 711, 715, 717, 743, 765, 768, 797, 812, 830, 845, 848, 861, 875, 892, 914, 922], "ζ = 1/2": [-17, -17, 59, 59, 65, 65, 65, 65, 73, 73, 96, 96, 100, 100, 124, 124, 143, 143, 154, 154, 163, 163, 170, 170, 184, 184, 188, 188, 199, 199, 210, 210, 239, 239, 242, 242, 248, 248, 264, 264, 275, 275, 312, 312, 314, 314, 322, 322, 332, 332, 344, 344, 362, 362, 378, 378, 383, 383, 392, 392, 423, 423, 445, 445, 447, 447, 476, 476, 715, 715, 736, 736, 783, 783, 801, 801, 842, 842, 850, 850, 883, 883, 917, 917]}}, "density_of_states": {"bin_width_cm-1": 50, "percent_of_modes": [1, 14, 9, 10, 8, 9, 9, 10, 6, 4, 0, 0, 0, 0, 5, 4, 1, 6, 2], "percent_imaginary": 0.1}, "mean_frequency_cm-1": null, "zero_point_energy_meV_per_atom": null, "vibrational_entropy_J_per_K_mol_atoms": null, "isochoric_heat_capacity_J_per_K_mol_atoms": null}, "ground_state": {"method": "r²SCAN", "program": "our DFT code", "energy_above_hull_meV_per_atom": 11, "magnetic_order": "none"}, "notes_on_the_results": {"notes": ["There are imaginary modes at 2 of the 8 wavevectors that were calculated. The lowest calculated mode is 17i cm⁻¹ at q = (0, 0, 1/2). It has 48% of its kinetic energy on Mg, 28% on Ag and 18% on O. Mg moves furthest. So the crystal would probably distort at 0 K, unless zero-point motion prevents it. Heat can make such a structure stable, which harmonic phonons can't show.", "The sums over the modes don't count as values, since they need every mode to be real. With every imaginary mode taken as a real one of the same size, the sums over the zone give a mean frequency of 351 cm⁻¹, a zero-point energy of 65.3 meV per atom, and at 298 K an entropy of 22.6 and a heat capacity of 19.2 J/(K·mol of atoms). The lowest gap in the spectrum runs from 510 to 696 cm⁻¹."]}, "run_times": {"this_property": ["Our DFT code, r²SCAN single point (28 atoms, 64 k-points): 27 s on 4 vCPUs (AMD EPYC).", "Our DFT code, r²SCAN single point, 112 runs: from 17 s (28 atoms, 64 k-points) to 2.1 min (56 atoms, 32 k-points) on 16 vCPUs (AMD EPYC), summing to 88 min.", "Our DFT code, r²SCAN DFPT permittivity and Born charges with their ground state (28 atoms, 48 k-points, further k-points of its own for the field's response): 31 s on 16 vCPUs (AMD EPYC).", "phonopy, phonon spectrum and thermal properties from given force constants (28 atoms): 5 s on 4 vCPUs (AMD EPYC).", "phonopy, phonon density of states from given force constants (28 atoms): 2 s on 4 vCPUs (AMD EPYC).", "phonopy, phonon dispersion from given force constants (28 atoms): 2 s on 4 vCPUs (AMD EPYC).", "Together these used 24 vCPU-hours."]}}